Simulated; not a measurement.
{"reaction": "InCl2(NMe2) → InCl2 + NMe2", "what": "Loss of NMe2 from dichloro(dimethylamido)indium as a radical, in the gas", "ligands": {"NMe2": "dimethylamido"}, "about": "Each species is calculated as one uncharged molecule in vacuum, in its lowest form found, whatever its form in a real solid, liquid or vapour. Molecules are chosen to fill series, and some have never been made.", "series": ["Loss of NMe2 from MCl2(NMe2) as a radical, in the gas", "Loss of X from InCl2X as a radical, in the gas", "Loss of NMe2 from In(NMe2)Z2 as a radical, in the gas", "Loss of NMe2 from In(NMe2)ₙCl₃₋ₙ as a radical, in the gas"], "method": {"program": "Our DFT code, in Gaussian basis sets, with all electrons and scalar relativity (X2C).", "structures": "Shapes, conformers and spins were searched with the learned potential OrbMol-v2. The lowest few of each spin were then relaxed in PBE0-D3(BJ), which also gave the harmonic vibrations. That used x2c-TZVPPall on C and H, and the energies' basis on other atoms.", "energies": "Single points on those structures, each with a search for lower electronic states, in x2c-TZVPPall (quadruple zeta from K on) with added diffuse functions, and with no counterpoise correction. Open shells are unrestricted, and so is a singlet where that lowers it. Each species has the spin that is lowest in ωB97M-V, which is the main method. ωB97M(2) is a double hybrid.", "CCSD(T)": "On restricted Hartree–Fock orbitals, in x2c-TZVPPall, plus MP2's change on going to x2c-QZVPPall with added diffuse functions. Hf to Hg instead have cc-pwCVTZ-PP and cc-pwCVQZ-PP, with core potentials. The valence is correlated, with any shells just under it, and the rest is frozen. It isn't extrapolated to a complete basis.", "ωB97M-V in PySCF": "A repeat in a second code, PySCF, on the same structures, in def2-TZVPPD, which has core potentials beyond Kr and otherwise no relativity.", "thermal_terms": "An ideal gas at 1 bar, of rigid rotors with PBE0-D3(BJ)'s unscaled harmonic vibrations. The entropy of modes under about 100 cm⁻¹ is damped by Grimme's formula. Only one conformer counts, so entropies and free energies of floppy molecules are rough. All the methods share these terms, and the spin–orbit shift.", "charges_and_bond_orders": "Intrinsic charges and spin populations come from our DFT code's own form of intrinsic atomic orbitals, and bond orders are Wiberg–Mayer indices in similar orbitals.", "spin_orbit_coupling": "Its shift is that of self-consistent two-component PBE0, in a triple-zeta basis with spin–orbit core potentials on heavy atoms. A light degenerate radical has its first-order lowering instead, and a free F, Cl or Br atom has its hydride's shift plus that lowering (an atom's from our DFT code's built-in PBE atom)."}, "check_against_measurements": "This reaction counts as unchecked, as the check had too few cases like it. On 36 measured main-group bond enthalpies (nearly all to H, halogens or alkyls, and none of them to Ga or In), ωB97M-V is off by a mean of 10 kJ/mol (3.1%), and passes the marks that were set beforehand.", "check_of_the_search": "Of 139 random reactions that were searched again, with 2.5 times the effort and other random starts, 0 of 263 species and 2 of 32 saddles came out over 4 kJ/mol lower. The largest fall in a barrier was 41 kJ/mol (13%). The reaction enthalpies moved by a mean of 0.1 kJ/mol (0.04%). That leaves out 1 whose repeat hadn't ended.", "products_less_reactants": {"enthalpy_at_298_K_kJ_per_mol": {"ωB97M-V": 231.7, "PBE0-D3(BJ)": 215.0, "r²SCAN-D4": 202.9, "ωB97M(2)": 241.1, "CCSD(T)": 238.9, "ωB97M-V in PySCF": 229.5}, "agreement": "The 6 values agree on its sign. They span 38 kJ/mol, or 16% of ωB97M-V's.", "its_parts_kJ_per_mol": {"ωB97M-V electronic energy": 242.9, "spin–orbit shift": 0.1, "PBE0-D3(BJ) zero-point energy": -12.1, "heating to 298 K": 0.8}, "PBE0-D3(BJ)_entropy_at_298_K_J_per_mol_K": 183, "ωB97M-V_Gibbs_energy_at_1_bar_kJ_per_mol": {"298 K": 177, "500 K": 138, "700 K": 100}, "D3(BJ)_dispersion's_part_of_PBE0's_value_kJ_per_mol": 10.5}, "the_broken_bond_in_PBE0-D3(BJ)": {"ligand": "NMe2", "distances_Å": {"In–N": 1.985}, "bond_order": 0.94, "relaxed_force_constant_N_per_m": 335, "ligand's_intrinsic_charge_e": -0.29, "ligand's_Bader_charge_e": -0.46, "electronic_energy_to_part_the_unrelaxed_fragments_kJ_per_mol": 229, "their_relaxation_afterwards_kJ_per_mol": {"the rest": -2, "the ligand": -2}}, "ceilings_on_the_rate": {"method": "A rough ceiling, as no path was searched: the equilibrium constant, times the rate at which the two products would rejoin if every collision of hard spheres 5 Å across did so, and at most kT/h. A barrier to rejoining, a change of spin or the need to line up makes the real rate lower, perhaps by powers of ten. It's the forward rate alone, in the high-pressure limit, so a small molecule at a reactor's pressure can be far slower, and a surface far faster. The rates aren't checked against measurements, and an error of 10 kJ/mol changes one 8-fold at 300 °C. The methods share their entropies, whose error can be tenfold too, and isn't in the spread.", "200 °C": {"log10_of_the_rate_per_s": {"ωB97M-V": -6.0, "PBE0-D3(BJ)": -4.2, "r²SCAN-D4": -2.8, "ωB97M(2)": -7.1, "CCSD(T)": -6.8}, "spread_across_methods_in_powers_of_ten": 4.2, "in_ωB97M-V": {"set_by": "the products' parting", "ΔH_kJ_per_mol": 230, "log10_of_the_prefactor_of_exp(−ΔH/RT)_per_s": 19.4}}, "300 °C": {"log10_of_the_rate_per_s": {"ωB97M-V": -1.5, "PBE0-D3(BJ)": 0.0, "r²SCAN-D4": 1.1, "ωB97M(2)": -2.4, "CCSD(T)": -2.2}, "spread_across_methods_in_powers_of_ten": 3.5, "in_ωB97M-V": {"set_by": "the products' parting", "ΔH_kJ_per_mol": 229, "log10_of_the_prefactor_of_exp(−ΔH/RT)_per_s": 19.3}}, "400 °C": {"log10_of_the_rate_per_s": {"ωB97M-V": 1.6, "PBE0-D3(BJ)": 2.9, "r²SCAN-D4": 3.8, "ωB97M(2)": 0.9, "CCSD(T)": 1.0}, "spread_across_methods_in_powers_of_ten": 3.0, "in_ωB97M-V": {"set_by": "the products' parting", "ΔH_kJ_per_mol": 228, "log10_of_the_prefactor_of_exp(−ΔH/RT)_per_s": 19.3}}}, "species": [{"species": "InCl2(NMe2)", "name": "dichloro(dimethylamido)indium", "formula": "C2H6Cl2InN", "spin": "singlet", "starts_relaxed": {"by the learned potential": 24, "by DFT, until clearly higher": 1}, "in_PBE0-D3(BJ)": {"bonds_to_the_centre": [{"ligand": "Cl", "count": 2, "distances_Å": {"In–Cl": 2.31}, "bond_order": 0.9, "relaxed_force_constant_N_per_m": 215, "ligand's_intrinsic_charge_e": -0.37}, {"ligand": "NMe2", "count": 1, "distances_Å": {"In–N": 1.985}, "bond_order": 0.94, "relaxed_force_constant_N_per_m": 335, "ligand's_intrinsic_charge_e": -0.29}], "angles_degrees": {"Cl–In–Cl": [119], "Cl–In–N": [120]}, "centre's_charge_e": {"intrinsic": 1.03, "Bader": 1.61}, "dipole_moment_D": 2.83, "highest_filled_level_eV": -6.68, "orbital_gap_eV": 4.63, "zero_point_energy_kJ_per_mol": 219.4, "entropy_at_298_K_J_per_mol_K": 408, "strongest_harmonic_infrared_bands_[cm⁻¹,km/mol]": [[382, 71], [1008, 106], [1242, 71], [2982, 206], [3017, 82]], "atoms_Å": "In 0.000 0.000 0.000; Cl -1.329 -0.650 1.774; Cl -0.655 1.784 -1.312; C 2.561 -0.605 -1.484; N 1.689 -0.964 -0.394; C 2.152 -2.082 0.388; H 2.685 -1.440 -2.187; H 2.164 0.244 -2.042; H 3.561 -0.329 -1.121; H 2.257 -2.985 -0.228; H 1.457 -2.312 1.198; H 3.133 -1.876 0.839"}}, {"species": "InCl2", "name": "indium dichloride", "formula": "Cl2In", "spin": "doublet", "⟨S²⟩_in_ωB97M-V": 0.755, "starts_relaxed": {"by the learned potential": 8, "by DFT, until clearly higher": 3}, "in_PBE0-D3(BJ)": {"bonds_to_the_centre": [{"ligand": "Cl", "count": 2, "distances_Å": {"In–Cl": 2.352}, "bond_order": 0.95, "relaxed_force_constant_N_per_m": 178, "ligand's_intrinsic_charge_e": -0.36}], "angles_degrees": {"Cl–In–Cl": [119]}, "centre's_charge_e": {"intrinsic": 0.72, "Bader": 1.12}, "centre's_intrinsic_spin_population": 0.67, "dipole_moment_D": 2.57, "highest_filled_level_eV": -7.11, "orbital_gap_eV": 2.65, "zero_point_energy_kJ_per_mol": 4.5, "entropy_at_298_K_J_per_mol_K": 312, "strongest_harmonic_infrared_bands_[cm⁻¹,km/mol]": [[320, 19], [349, 82]], "atoms_Å": "In 0.000 0.000 0.000; Cl -2.211 -0.617 0.513; Cl 1.285 -1.389 -1.397"}}, {"species": "NMe2", "name": "dimethylaminyl radical", "formula": "C2H6N", "smiles": "C[N]C", "spin": "doublet", "⟨S²⟩_in_ωB97M-V": 0.754}], "run_times": ["search over shapes, conformers and spins, with the learned potential OrbMol-v2, 3 runs (3 to 12 atoms): 11 to 48 s each on 4 vCPUs (AMD EPYC).", "PBE0-D3(BJ) relaxations and vibrations, in our DFT code (12 atoms): 151 s on 8 vCPUs (AMD EPYC).", "single points in four functionals, with PBE0's charges and bond orders, in our DFT code (12 atoms): 81 s on 8 vCPUs (AMD EPYC).", "PBE0-D3(BJ) relaxations and vibrations, in our DFT code, 2 runs (3 to 9 atoms): 16 to 102 s each on 4 vCPUs (AMD EPYC).", "single points in four functionals, with PBE0's charges and bond orders, in our DFT code, 2 runs (3 to 9 atoms): 31 to 43 s each on 4 vCPUs (AMD EPYC).", "PBE0 single points without and with spin–orbit coupling, in our DFT code, 3 runs (3 to 12 atoms): 22 to 23 s each on 4 vCPUs (AMD EPYC).", "CCSD(T) in a triple-zeta basis, and MP2 in a quadruple-zeta one, in our DFT code (12 atoms): 85 s on 16 vCPUs (Intel Xeon).", "CCSD(T) in a triple-zeta basis, and MP2 in a quadruple-zeta one, in our DFT code, 2 runs (3 to 9 atoms): 14 to 28 s each on 8 vCPUs (AMD EPYC).", "PBE0-D3(BJ) single points of the two unrelaxed fragments, in our DFT code (3 atoms): 10 s on 4 vCPUs (AMD EPYC)."]}